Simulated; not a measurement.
{"what": "The least recoil energy that knocks Al off a surface, as in sputtering and in the ion step of plasma atomic layer etching", "surface": "bare α-Al₂O₃(1-102)", "kick": "It's given to the Al atom, along the outward normal.", "series": "Other records change the material, its ending, the modifier, its coverage, the kicked atoms or the angle.", "method": "Born–Oppenheimer molecular dynamics in plane-wave PAW DFT, with r²SCAN in VASP, a cutoff of 400 eV and no dipole correction. It has Γ alone, Gaussian smearing of 0.08 eV, whose free energy it follows, and the PAW files Al and O.", "search": "The kicked atoms are given one common velocity, and the rest start still, at 0 K. Velocity Verlet moves them on VASP's forces, with no thermostat and a time step that keeps each move under about 0.1 Å. As bonds stretch, the electrons are solved again from spin-polarised starts, and a lower state is taken. A trial near the threshold then goes back to about where that state became the lower. The energy that it still gains is added to the outward motion of the kicked atoms and their ligands. A trial ends once the leading atom has turned back, or has come clear, with whatever it carries, by 2.5 Å more than the covalent radii's sum and at least 4 Å, or by 0.8 Å less once it's over the whole slab and pulled by under 0.2 eV/Å. One that does neither in 1.6 ps or 700 steps, or that nears the slab's next image, counts as not leaving. One that is clear counts as leaving if it has energy to spare. That is its kinetic energy along the normal, less the binding that remains and the numerical drift of the total energy, of which a hot molecule, or one with atoms that weren't kicked, is charged only its rise's share. The binding comes from the slab and the fragment calculated apart, each neutral and as it stands. Kicks are tried until one that takes it off and one that doesn't lie within 6%. That assumes that a stronger kick never does less, which can fail where the atom runs into others or can take them with it. Where that seemed likely, a weaker kick was tried too.", "limits": "This is one site and one direction, and counts only the first flight. What leaves is taken to be neutral, and the electrons stay in their lowest state that was found. Their total spin is free to change, which a real flight may be too quick for, and would then cost more. There are no vibrations, which would spread the threshold, and no spin–orbit coupling, which would lower it for a heavy open-shell atom. It isn't the ion energy at which sputtering begins, since an ion passes on only part of its energy, and that has to be turned outwards.", "check_against_measurements": "Three thresholds in r²SCAN were checked against electron-beam damage. A threshold's largest part is the energy to free an atom, which was checked by 24 elements' cohesive energies, without zero-point or spin–orbit terms. In r²SCAN those are a mean of 0.36 eV (6%) off, and the differences between elements 0.51 eV (25%), of which 94% have the right sign. The three thresholds meet the marks that were set beforehand, and those differences miss theirs, of 20%. Neither check has a surface of this sort, so it's unchecked.", "slab": "Al₆₀O₉₀, over 122 Å². The slab was cut from the bulk crystal, with 3 layers of five planes, of which the lowest is held. Its back is bare and relaxed. Its lattice is r²SCAN+rVV10's, from our DFT code. Its free atoms were relaxed in r²SCAN in VASP, to a largest force of 0.03 eV/Å.", "threshold_in_r²SCAN": {"eV": 19.6, "between_eV": [18.77, 19.8], "found": "where the spare energy vanishes, by interpolation", "the_Al_leaves_just_above_it_as": "Al", "ratio_to_the_frozen_removal_energy": 1.24}, "doubts": ["Some of these results are doubtful; see the notes after them."], "the_kicked_atoms": {"about": "In r²SCAN, before the kick. Bonds are judged by distance, up to 1.25 times the covalent radii's sum, but none is counted between a compound's cations, and only one for an H on a non-metal. Bader's charges scatter by about 0.1 e between like atoms.", "kicked_mass_Da": 27.0, "depth_of_the_Al_under_the_highest_atom_Å": 0.41, "bonds_to_the_rest_Å": {"Al–O": [1.77, 1.83, 1.87, 1.89, 1.98]}, "Bader_charges_e": {"the_kicked_Al": 2.49, "mean_of_the_atoms_that_hold_it": {"O": -1.66}}, "the_slab's_gap_on_these_k_points_eV": 4.85}, "frozen_removal_energy": {"about": "The energy to take the kicked atoms far away with every atom frozen, theirs and the slab's, as single points on the r²SCAN structure. The slab and the free atoms are each neutral, and each the lowest that a few starting spins led to. The other methods start from r²SCAN's electronic states, and only rVV10 has long-range dispersion. Nothing relaxes, so it's more than a desorption energy.", "eV": {"r²SCAN": 15.87, "r²SCAN+rVV10": 16.04, "PBEsol": 15.67, "RPBE": 14.09, "HSE06": 16.03}, "the_methods": "agree that it costs energy", "spread_eV": 1.95, "spread_%_of_r²SCAN's": 12.3, "moments_in_r²SCAN_μB": {"free Al": 1, "the slab that is left": 3.0}}, "trials_in_r²SCAN": [{"kick_eV": 18.77, "outcome": "Al comes clear, but would fall back", "after_fs": 133, "steps_calculated": 81, "highest_rise_Å": 6.11, "kinetic_energy_along_the_normal_eV": 0.39, "binding_that_remains_eV": 1.78, "spare_eV": -1.39, "gained_by_changes_of_spin_state_eV": 0.04, "drift_of_the_total_energy_%_of_the_kick": 0.1}, {"kick_eV": 19.8, "outcome": "Al leaves", "after_fs": 91, "steps_calculated": 72, "highest_rise_Å": 5.86, "kinetic_energy_along_the_normal_eV": 2.18, "binding_that_remains_eV": 1.78, "spare_eV": 0.34, "gained_by_changes_of_spin_state_eV": 0.04, "drift_of_the_total_energy_%_of_the_kick": 0.3}, {"kick_eV": 22.51, "outcome": "Al leaves", "after_fs": 62, "steps_calculated": 60, "highest_rise_Å": 5.31, "kinetic_energy_along_the_normal_eV": 5.8, "binding_that_remains_eV": 1.86, "spare_eV": 4.0, "gained_by_changes_of_spin_state_eV": 0.01, "drift_of_the_total_energy_%_of_the_kick": -0.3}], "the_slowest_flight_that_left": {"about": "In r²SCAN, after the kick of 19.8 eV. The rise, the kinetic energy and the pull are along the normal, for the centre of mass of the kicked atoms with any ligands that hung on them, less any that have broken away. Their moment is that within the PAW spheres, which hold only part of it.", "columns": ["fs", "rise_Å", "kinetic_energy_eV", "the_cell's_potential_energy_eV", "pull_back_eV_per_Å", "moment_μB"], "rows": [[4.59, 0.54, 18.12, 1.7, 5.25, 0.0], [9.53, 1.07, 14.69, 4.86, 7.22, 0.0], [14.11, 1.52, 11.84, 7.21, 5.95, 0.23], [20.33, 2.05, 8.64, 9.54, 6.0, 0.22], [27.47, 2.58, 6.99, 10.78, 2.19, 0.0], [33.87, 3.01, 6.07, 11.72, 2.06, 0.0], [42.14, 3.53, 5.01, 12.79, 1.99, 0.01], [51.17, 4.05, 4.05, 13.63, 1.71, 0.01], [61.05, 4.55, 3.29, 14.06, 1.29, 0.01], [71.77, 5.05, 2.74, 14.19, 0.94, 0.0], [83.26, 5.54, 2.36, 14.66, 0.63, 0.02]], "hardest_pull_eV_per_Å": 7.26, "at_a_rise_of_Å": 1.16, "as_Al_comes_clear": {"angle_from_the_normal_deg": 26, "kinetic_energy_of_its_sideways_motion_eV": 0.54, "kinetic_energy_of_the_slab_eV": 2.3, "largest_move_of_an_atom_of_the_slab_Å": 1.7}}, "least_energy_of_a_particle_that_could_give_the_kick": {"about": "By the kinematics of one elastic head-on collision, from the r²SCAN threshold. They hold only for one direct hit from behind the atom, as by an electron that has crossed a thin foil, and aren't thresholds for a plasma's ions.", "an_ion_eV": {"He": 43.5, "Ne": 20.0, "Ar": 20.4, "Kr": 26.6, "Xe": 34.6}, "an_electron_keV": 201.0}, "tests_of_the_method": {"The frozen removal energy in r²SCAN on a shifted 2×2 mesh": {"eV": 15.88, "difference_eV": 0.01, "difference_%": 0.1}}, "structure": {"about": "In Å, with atoms counted from 0.", "cell": [[10.798, 0.0, 0.0], [0.674, 11.272, 0.0], [0.0, 0.0, 23.0]], "symbols": ["O", "O", "O", "O", "O", "O", "O", "O", "O", "O", "Al", "Al", "Al", "Al", "Al", "Al", "Al", "Al", "Al", "Al", "O", "O", "O", "O", "O", "O", "O", "O", "O", "O", "Al", "Al", "Al", "Al", "Al", "Al", "Al", "Al", "Al", "Al", "O", "O", "O", "O", "O", "O", "O", "O", "O", "O", "O", "O", "O", "O", "O", "O", "O", "O", "O", "O", "Al", "Al", "Al", "Al", "Al", "Al", "Al", "Al", "Al", "Al", "O", "O", "O", "O", "O", "O", "O", "O", "O", "O", "Al", "Al", "Al", "Al", "Al", "Al", "Al", "Al", "Al", "Al", "O", "O", "O", "O", "O", "O", "O", "O", "O", "O", "O", "O", "O", "O", "O", "O", "O", "O", "O", "O", "Al", "Al", "Al", "Al", "Al", "Al", "Al", "Al", "Al", "Al", "O", "O", "O", "O", "O", "O", "O", "O", "O", "O", "Al", "Al", "Al", "Al", "Al", "Al", "Al", "Al", "Al", "Al", "O", "O", "O", "O", "O", "O", "O", "O", "O", "O"], "positions": [[1.942, 0.214, 2.0], [4.371, 4.722, 2.0], [6.8, 9.231, 2.0], [8.556, 2.468, 2.0], [10.985, 6.977, 2.0], [2.412, 2.869, 2.0], [4.842, 7.378, 2.0], [6.597, 0.615, 2.0], [9.026, 5.124, 2.0], [0.657, 9.632, 2.0], [1.066, 1.7, 2.405], [3.495, 6.209, 2.405], [5.924, 10.718, 2.405], [7.68, 3.955, 2.405], [10.109, 8.464, 2.405], [4.136, 2.955, 2.405], [6.565, 7.464, 2.405], [8.32, 0.701, 2.405], [10.75, 5.21, 2.405], [2.38, 9.718, 2.405], [4.373, 1.151, 2.92], [6.802, 5.66, 2.92], [9.231, 10.169, 2.92], [10.987, 3.405, 2.92], [2.618, 7.914, 2.92], [4.287, 9.924, 2.92], [6.042, 3.16, 2.92], [8.472, 7.669, 2.92], [10.227, 0.906, 2.92], [1.858, 5.415, 2.92], [2.884, 0.315, 3.686], [5.314, 4.824, 3.686], [7.743, 9.333, 3.686], [9.498, 2.569, 3.686], [1.129, 7.078, 3.686], [1.978, 3.712, 3.686], [4.408, 8.221, 3.686], [6.163, 1.457, 3.686], [8.592, 5.966, 3.686], [11.021, 10.475, 3.686], [1.775, 1.754, 4.135], [4.204, 6.263, 4.135], [6.633, 10.772, 4.135], [8.389, 4.008, 4.135], [10.818, 8.517, 4.135], [3.79, 3.577, 4.135], [6.22, 8.086, 4.135], [7.975, 1.322, 4.135], [10.404, 5.831, 4.135], [2.035, 10.34, 4.135], [5.487, 1.725, 5.412], [7.915, 6.233, 5.412], [10.344, 10.743, 5.412], [1.302, 3.979, 5.412], [3.731, 8.488, 5.412], [4.154, 11.169, 5.412], [5.91, 4.406, 5.412], [8.339, 8.915, 5.412], [10.094, 2.151, 5.412], [1.725, 6.66, 5.412], [4.408, 3.182, 5.805], [6.837, 7.691, 5.805], [8.593, 0.928, 5.805], [11.022, 5.437, 5.805], [2.653, 9.945, 5.804], [1.105, 2.053, 5.805], [3.535, 6.562, 5.805], [5.964, 11.071, 5.805], [7.719, 4.307, 5.805], [10.149, 8.816, 5.805], [1.234, 0.345, 6.498], [3.663, 4.854, 6.498], [6.092, 9.363, 6.498], [7.848, 2.6, 6.498], [10.277, 7.109, 6.498], [2.911, 2.35, 6.498], [5.34, 6.859, 6.498], [7.096, 0.096, 6.498], [9.525, 4.604, 6.498], [1.156, 9.113, 6.498], [2.167, 4.021, 7.191], [4.596, 8.53, 7.191], [6.351, 1.767, 7.191], [8.781, 6.276, 7.191], [11.209, 10.785, 7.191], [3.04, 0.643, 7.191], [5.468, 5.151, 7.191], [7.898, 9.66, 7.191], [9.653, 2.897, 7.191], [1.284, 7.405, 7.191], [3.517, 9.988, 7.583], [5.273, 3.225, 7.583], [7.702, 7.734, 7.583], [9.457, 0.97, 7.583], [1.088, 5.479, 7.583], [4.85, 0.543, 7.584], [7.279, 5.052, 7.584], [9.708, 9.561, 7.584], [0.665, 2.798, 7.584], [3.094, 7.307, 7.584], [2.37, 0.941, 8.861], [4.8, 5.45, 8.861], [7.229, 9.959, 8.861], [8.984, 3.195, 8.861], [0.615, 7.704, 8.861], [2.784, 3.627, 8.861], [5.213, 8.136, 8.861], [6.969, 1.373, 8.861], [9.398, 5.881, 8.861], [1.029, 10.39, 8.861], [1.261, 2.38, 9.31], [3.69, 6.889, 9.31], [5.446, 0.126, 9.31], [7.875, 4.635, 9.31], [10.304, 9.144, 9.31], [2.841, 10.256, 9.31], [4.596, 3.492, 9.31], [7.025, 8.001, 9.31], [8.781, 1.238, 9.31], [0.411, 5.747, 9.31], [4.717, 1.789, 10.076], [7.146, 6.298, 10.076], [9.575, 10.806, 10.076], [0.533, 4.043, 10.076], [2.962, 8.552, 10.076], [4.63, 10.562, 10.076], [6.385, 3.798, 10.076], [8.814, 8.307, 10.076], [10.57, 1.543, 10.076], [2.201, 6.052, 10.076], [3.08, 0.994, 10.589], [5.509, 5.503, 10.59], [7.938, 10.012, 10.59], [9.693, 3.249, 10.59], [1.324, 7.757, 10.59], [2.438, 4.249, 10.59], [4.867, 8.757, 10.59], [6.622, 1.994, 10.59], [9.052, 6.502, 10.59], [0.682, 11.012, 10.59], [2.204, 2.482, 10.996], [4.633, 6.991, 10.996], [6.389, 0.228, 10.996], [8.818, 4.736, 10.996], [11.246, 9.246, 10.996], [2.407, 11.099, 10.996], [4.162, 4.335, 10.996], [6.592, 8.845, 10.996], [8.347, 2.081, 10.996], [10.776, 6.59, 10.996]], "held_atoms": [0, 1, 2, 3, 4, 5, 6, 7, 8, 9, 10, 11, 12, 13, 14, 15, 16, 17, 18, 19, 20, 21, 22, 23, 24, 25, 26, 27, 28, 29, 30, 31, 32, 33, 34, 35, 36, 37, 38, 39, 40, 41, 42, 43, 44, 45, 46, 47, 48, 49], "kicked_atoms": [130], "direction_of_the_kick": [0, 0, 1], "moves_of_over_0.2_Å_by_the_end_of_the_trial_at_19.8_eV": {"O 105": [-0.07, -0.05, 0.2], "O 109": [0.1, 0.06, 0.19], "Al 110": [0.07, -0.17, -0.1], "Al 112": [-0.23, 0.02, 0.22], "O 120": [0.21, 0.07, 0.05], "Al 130": [-1.25, 0.34, 5.86], "Al 135": [0.05, 0.04, 0.28], "Al 139": [-0.21, 0.02, 0.22], "O 140": [-0.05, 0.96, 1.33], "O 145": [-0.96, 0.13, 1.4]}}, "notes_on_the_results": {"doubts": ["At 19.8 eV, Al came clear with no moment, though it has an odd number of electrons when neutral. So it's probably an ion there, and the binding that remains, 1.78 eV (9% of the kick), includes the cost of making it neutral. As an ion, it may leave after a weaker kick."]}, "run_times": ["r²SCAN relaxation in VASP (150 atoms): 300 s on 32 vCPUs (AMD EPYC).", "single point in VASP (r²SCAN), 7 runs (149 to 150 atoms): 102 to 2,086 s each on 32 vCPUs (AMD EPYC, Intel Xeon).", "single points of a free atom or molecule in VASP, in several spin states (r²SCAN) (1 atoms): 30 s on 16 vCPUs (AMD EPYC).", "a leg of a r²SCAN trajectory in VASP, 7 runs (150 atoms): 3,105 to 4,585 s each on 32 vCPUs (AMD EPYC, Intel Xeon).", "single points in VASP (r²SCAN, r²SCAN+rVV10, PBEsol, RPBE), 2 runs (149 to 150 atoms): 150 to 269 s each on 32 vCPUs (AMD EPYC, Intel Xeon).", "single points of a free atom or molecule in VASP, in several spin states (r²SCAN, r²SCAN+rVV10, PBEsol, RPBE) (1 atoms): 40 s on 16 vCPUs (AMD EPYC).", "r²SCAN single point in VASP, with Bader's charges by critic2 (150 atoms): 122 s on 32 vCPUs (AMD EPYC).", "single points in VASP (r²SCAN, HSE06), 2 runs (149 to 150 atoms): 899 to 1,750 s each on 32 vCPUs (AMD EPYC).", "single points of a free atom or molecule in VASP, in several spin states (r²SCAN, HSE06) (1 atoms): 40 s on 16 vCPUs (AMD EPYC)."]}